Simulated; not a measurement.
{"formula": "Ba2Ag2SbP", "space_group": "P-6m2", "property": "effective masses", "method": {"name": "r²SCAN+rVV10 without spin–orbit coupling or phonons, as the bare bands' conductivity masses, averaged over each edge's carriers at 300 K", "program": "The DFT code and BoltzTraP2 26.3.1"}, "notes": ["A carrier's mass is the harmonic mean over directions.", "The distance to the next band is the least at one k-point, among the states within 0.1 eV of the edge.", "Spin–orbit coupling on its heavy atoms can change the masses markedly.", "Spin–orbit coupling splits a degenerate valence top, and can make the holes' density-of-states mass lighter.", "The remaining notes are on the crystal's structure and ground state.", "The ground state's two gaps alone don't show whether spin–orbit coupling has inverted the bands.", "With spin–orbit coupling a gap in r²SCAN+rVV10 is usually too narrow, unless the bands are inverted, so it needn't be nearer the real one than the gap without."], "caution": "Some of these results are doubtful; see the notes after them.", "values": {"electron_mass_mₑ": 0.34, "electron_masses_by_direction_mₑ": {"in the ab plane": 0.25, "along c": 1.2}, "electron_density_of_states_mass_mₑ": 1.1, "effective_density_of_conduction_states_at_300_K_per_cm3": 2.8e+19, "conduction_bottom_at": "Γ", "distance_to_the_next_conduction_band_eV": 0.06, "hole_mass_mₑ": 0.2, "hole_masses_by_direction_mₑ": {"in the ab plane": 0.14, "along c": 1.1}, "hole_density_of_states_mass_mₑ": 0.4, "effective_density_of_valence_states_at_300_K_per_cm3": 6.5e+18, "valence_top_at": "Γ", "distance_to_the_next_valence_band_eV": 0.0}, "structure": {"cell": {"a": 4.683, "c": 9.009}, "sites": [["Ba", "2g", 0, 0, 0.2375], ["Ag", "1c", "1/3", "2/3", 0], ["Ag", "1f", "2/3", "1/3", 0.5], ["Sb", "1d", "1/3", "2/3", 0.5], ["P", "1e", "2/3", "1/3", 0]], "relaxed_in": "r²SCAN+rVV10", "starting_structure": "a calculated one from the Open Quantum Materials Database"}, "ground_state": {"method": "r²SCAN+rVV10", "program": "dft", "energy_above_hull_meV_per_atom": 33, "magnetic_order": "none"}, "notes_on_the_results": {"notes": ["Two bands meet at the valence top.", "HSE06 puts the conduction bottom at M, so the electrons' masses may differ from these.", "The gap of these bands, 0.22 eV, is well under HSE06's with spin–orbit coupling, 0.37, so a light band's mass is probably too light.", "The remaining notes are on the crystal's structure and ground state.", "In r²SCAN+rVV10, a gap as narrow as this crystal's is often half the real one, or less."], "on_the_method": {"known_error": "These bands' gap is far from HSE06's, which our tests don't cover, and a light band's mass can then be off by a factor of two or more."}}, "run_times": {"this_property": ["r²SCAN+rVV10 single point with band energies, 2 runs (6 atoms, 196 k-points): 15 s (bands at 36 k-points) and 29 s (bands at 125 k-points) on 4 vCPUs (AMD EPYC).", "r²SCAN+rVV10 single point with band energies, 4 runs (6 atoms, 196 k-points): from 10 s (bands at 182 k-points) to 14 s (bands at 226 k-points) on 16 vCPUs (AMD EPYC), summing to 48 s.", "BoltzTraP2, band interpolation and Boltzmann transport (6 atoms, 4 bands, 537 irreducible k-points): 29 s on 4 vCPUs (Intel Xeon).", "Together these used 18 vCPU-minutes."]}}